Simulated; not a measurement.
{"formula": "CaO", "space_group": "Fm-3m", "property": "surface energy and band edges", "of": {"face": "(2 1 0)", "termination": "CaO, with CaO at 1.07 Å beneath it as cut"}, "method": {"name": "r²SCAN on a slab, with HSE06 for the band edges that are marked so", "program": "dft", "known_error": "In our tests on ten faces, ionisation energies were on average 0.4 eV off in HSE06 and 0.8 in r²SCAN, and up to 1.1 and 1.7 too low (MgO), and seven faces' affinities 0.3 and 0.4 eV off on average, and up to 0.9 and 1.2; the surface energy is untested."}, "notes": ["The band edges are the crystal's own, and leave out the face's states in the gap.", "The cut breaks 23.3 Ca–O (2.40 Å) bonds per nm², for the two new faces together.", "The slab is bare and stoichiometric. A learned potential (PET-OMat) chose its cut and starting positions, from which r²SCAN relaxed it, with its middle held. A reconstruction may have been missed.", "The remaining notes are on the crystal's structure and ground state.", "The gap in r²SCAN is typically 20 to 30% too narrow, by our tests."], "structure": {"cell": {"a": 4.795}, "sites": [["Ca", "4a", 0, 0, 0], ["O", "4b", 0.5, 0.5, 0.5]], "relaxed_in": "r²SCAN", "starting_structure": "a measured one from the Crystallography Open Database", "slab": {"atoms": 40, "thickness_A": 21.4, "surface_cell": {"a": 4.79, "b": 5.87, "gamma": 114.1}}}, "values": {"surface_energy_J_per_m2": 1.27, "ionisation_energy_eV": 4.4, "electron_affinity_eV": 0.2, "ionisation_energy_hse06_eV": 5.02, "electron_affinity_hse06_eV": -0.29, "gap_at_face_eV": 3.35, "filled_surface_states_above_valence_top_eV": 0.13, "empty_surface_states_below_conduction_bottom_eV": 0.72, "tensile_surface_stress_averaged_over_directions_N_per_m": 0.8, "outer_atoms_move_out_from_slab_middle_A": {"Ca": -0.07, "O": -0.1}}, "measured": ["Measured on CaO (Fm-3m): electron affinity 0.8 eV (approximate).", "Measured on CaO (Fm-3m): electron affinity 1 eV.", "Measured on CaO (Fm-3m): mean surface energy 1.31 J/m² (296 K, total surface energy, heat of solution).", "Measured on CaO (Fm-3m): mean surface energy 1.37 J/m² (296 K, surface enthalpy from heat of dissolution of powder, heat of solution calorimetry).", "Measured on CaO (Fm-3m): mean surface energy 1.31 J/m² (298 K, surface enthalpy)."], "ground_state": {"method": "r²SCAN", "program": "dft", "energy_above_hull_meV_per_atom": 0, "magnetic_order": "none"}, "notes_on_the_results": {"notes": ["Another cut of this face gives 1.32 J/m²."]}, "run_times": {"this_property": ["The learned potential PET-OMat, first guess at the structure, which DFT may not use (2 atoms): 8 s on 4 vCPUs (AMD EPYC).", "The learned potential PET-OMat, screening and relaxations of candidate slabs, 3 runs (at most 128 atoms): from 22 s to 40 s (both of those: 1 face) on 16 vCPUs, summing to 89 s.", "r²SCAN relaxation in a fixed cell, 3 runs (cell with vacuum): from 15 s (20 atoms, 25 k-points, 2 steps) to 39 s (18 atoms, 20 k-points, 4 steps) on 4 vCPUs (AMD EPYC), summing to 72 s.", "r²SCAN relaxation in a fixed cell, 7 runs (cell with vacuum): from 10 s (24 atoms, 20 k-points, 3 steps) to 96 s (80 atoms, 8 k-points, 3 steps) on 16 vCPUs (AMD EPYC), summing to 5.0 min.", "r²SCAN single point, 13 runs: from 2 s (2 atoms, 396 k-points) to 38 s (30 atoms, 9 k-points, cell with vacuum) on 4 vCPUs (AMD EPYC), summing to 2.1 min.", "r²SCAN single point, 7 runs (cell with vacuum): from 7 s (36 atoms, 15 k-points) to 33 s (80 atoms, 10 k-points) on 16 vCPUs, summing to 2.2 min.", "r²SCAN single point with band energies, 5 runs (cell with vacuum): from 5 s (20 atoms, 36 k-points, bands at 28 k-points) to 2.5 min (80 atoms, 10 k-points, bands at 18 k-points) on 16 vCPUs (AMD EPYC), summing to 3.5 min.", "r²SCAN single point with band energies (2 atoms, 6×6×6 k-mesh, bands at 1 k-point): 1 s on 4 vCPUs (AMD EPYC).", "HSE06 single point, 6 runs: from 2 s (2 atoms, 6×6×6 k-mesh) to 8.8 min (60 atoms, 6 k-points, cell with vacuum) on 16 vCPUs, summing to 16 min.", "Together these used 7.9 vCPU-hours.", "These runs were for 5 cuts of its faces together."]}}